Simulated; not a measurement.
{"formula": "Rb3IrF6", "space_group": "C2/m", "property": "Bader charges", "method": {"name": "r²SCAN, with Bader's analysis of the density", "program": "our DFT code", "known_error": "In our tests on over 100 crystals, our DFT code's and VASP's mean charges of an element differed by 0.01 e in the median, and by about 0.3 e at most, in perchlorates, where our DFT code's match a calculation with all the electrons."}, "notes": ["A Bader charge is not an oxidation state: in a salt it's usually smaller, and in an alloy it also counts how the atoms share the space.", "Our own script averages the atoms' charges, and gives any maximum of the density on a bond between two like atoms of a non-metal or metalloid to those atoms.", "The values leave out spin–orbit coupling.", "The remaining notes are on the crystal's structure and ground state.", "In our tests on compounds of Rh, Ir, Pd, Pt or Au with oxygen or a halogen, the gap in r²SCAN was typically 30 to 50% narrower than HSE06's, which may itself be too wide.", "With spin–orbit coupling a gap in r²SCAN is usually too narrow, so it needn't be nearer the real one than the gap without."], "structure": {"cell": {"a": 10.799, "b": 6.222, "c": 6.692, "beta": 122.85}, "sites": [["Rb", "2a", 0, 0, 0], ["Rb", "4i", 0.2358, 0, 0.7284], ["Ir", "2d", 0, 0.5, 0.5], ["F", "4i", 0.2945, 0, 0.2029], ["F", "8j", 0.0537, 0.2738, 0.3437]], "relaxed_in": "r²SCAN", "starting_structure": "a calculated one from the Open Quantum Materials Database"}, "values": {"mean_charges_e": {"Rb": 0.91, "Ir": 1.7, "F": -0.74}, "mean_basin_volumes_Å3": {"Rb": 26.1, "Ir": 14.0, "F": 15.9}}, "ground_state": {"method": "r²SCAN", "program": "our DFT code", "energy_above_hull_meV_per_atom": 10, "magnetic_order": "none"}, "notes_on_the_results": {"notes": ["The remaining notes are on the crystal's structure and ground state.", "The crystal's relaxation began in space group P-1 with 10 atoms in the primitive cell, and ended within 0.03 Å of the higher symmetry of space group C2/m."]}, "run_times": {"this_property": ["Our DFT code, r²SCAN single point with Bader charges (10 atoms, 6×6×6 k-mesh): 9 s on 16 vCPUs (Intel Xeon)."]}}